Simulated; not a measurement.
{"formula": "AgCl", "space_group": "Fm-3m", "property": "sound speeds, the Debye temperature, and rough estimates of the thermal conductivity", "method": {"name": "Christoffel's equation for sound, starting from the crystal as relaxed in r²SCAN+D3", "program": "dft", "run_in": "r²SCAN+D3", "by_quantity": ["Debye temperature, longitudinal speed of sound, transverse speed of sound: r²SCAN+D3, from the elastic constants"], "in_general": "The elastic constants, from strained cells in the ground state's own method, give the speeds and the Debye temperature. Cahill's model gives the conductivity of a glass, and Slack's formula a rough one for the crystal, with no scattering calculated and the anharmonicity guessed from Poisson's ratio. In our test on 51 measured crystals, with r²SCAN's elastic constants, Slack's was typically off by a factor of 2.6, either way. The ground state's own program gives the stresses. Our own scripts fit the elastic constants to them, and apply the published formulas."}, "structure": {"cell": {"a": 5.503}, "sites": [["Ag", "4a", 0, 0, 0], ["Cl", "4b", 0.5, 0.5, 0.5]], "relaxed_in": "r²SCAN+D3", "starting_structure": "a measured one from the Crystallography Open Database"}, "values": {"longitudinal_sound_speed_of_a_polycrystal_in_km/s": 3.39, "shear_sound_speed_of_a_polycrystal_in_km/s": 1.23, "Debye_mean_of_the_sound_speeds_in_km/s": 1.34, "highest_sound_speed_in_any_direction_in_km/s": 3.71, "lowest_sound_speed_in_any_direction_in_km/s": 0.93, "acoustic_impedance_of_a_polycrystal_in_MRayl": 19.4, "Debye_temperature_from_the_elastic_constants_in_K": 145, "least_lattice_thermal_conductivity_at_300_K_by_Cahill's_model_in_W/(m_K)": 0.41, "lattice_thermal_conductivity_at_300_K_by_Slack's_formula_in_W/(m_K)": 0.4}, "notes_on_the_results": {"notes": ["Sound, from the elastic constants by the DFT code's r²SCAN+D3: in a polycrystal 3.39 km/s lengthwise and 1.23 in shear, from a bulk modulus of 54.2 GPa, a shear modulus of 8.6 GPa and a density of 5.71 g/cm³. Its acoustic impedance is 19.4 MRayl.", "The three waves' speeds in km/s are 3.71, 0.93 and 0.93 along a. Over all directions they range from 0.93 to 3.71.", "Debye temperature: 145 K, from a mean speed of 1.34 km/s, which is over the single crystal's directions and weights the slowest waves most.", "Cahill's model gives 0.41 W/(m K) at 300 K for the conductivity that its lattice would have as a glass, which is roughly the least that it could have.", "Slack's formula gives 0.42 W/(m K) at 300 K, for 2 atoms in the primitive cell and a Grüneisen parameter of 2.94, which is only guessed from Poisson's ratio, 0.42. No scattering of phonons was calculated."]}, "run_times": {"this_calculation": ["r²SCAN+D3 relaxation in a fixed cell for the elastic constants, 2 runs (2 atoms, 432 k-points, 1 step): 3 to 7 s each on 4 vCPUs (Intel Xeon)."]}}